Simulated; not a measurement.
{"formula": "Mg2RuO4", "space_group": "P4_122", "property": "surface energy and band edges", "of": {"face": "(1 0 0)", "terminations": ["0.5 O (out of 2 O), with 0.5 Mg (out of 2 Mg) at 0.21 Å, 0.5 O (out of 2 O) at 0.42 Å and 2 Mg at 1.64 Å beneath it as cut", "1.5 O (out of 2 O), with 1.5 Mg (out of 2 Mg) at 0.21 Å, 1.5 O (out of 2 O) at 0.42 Å and 2 Mg at 1.64 Å beneath it as cut"]}, "method": {"name": "r²SCAN on a slab, with HSE06 for the band edges that are marked so", "program": "dft"}, "notes": ["Those differ slightly, which adds to the error of any difference between the runs, and can by itself fail a check.", "The cut isn't flat, but goes round some atoms.", "The cut breaks 15.9 Mg–O (1.97 to 2.09 Å) and 4.0 Ru–O (1.98 Å) bonds per nm², for the two new faces together.", "The slab's two sides differ, so its energy and stress are their means, and any pair of numbers is in the order of the terminations.", "The slab is bare and stoichiometric. A learned potential (PET-OMat) chose its cut and starting positions, from which r²SCAN relaxed it, with its middle held.", "The remaining notes are on the crystal's structure and ground state.", "r²SCAN can choose the wrong magnetic order, or give one to a crystal that really has none."], "caution": "Some of these results are doubtful; see the notes after them.", "values": {"mean_surface_energy_J_per_m2": null, "ionisation_energy_eV": null, "electron_affinity_eV": null}, "structure": {"cell": {"a": 6.006, "c": 8.396}, "sites": [["Mg", "4a", 0, 0.2555, 0], ["Mg", "4c", 0.2374, 0.2374, 0.375], ["Ru", "4b", 0.5, 0.2623, 0], ["O", "8d", 0.0352, 0.2616, 0.7546], ["O", "8d", 0.2539, 0.4932, 0.993]], "relaxed_in": "r²SCAN", "starting_structure": "a calculated one from the Alexandria database", "slab": {"atoms": 168, "thickness_A": 18.0, "surface_cell": {"a": 8.4, "b": 12.01, "gamma": 90.0}}}, "ground_state": {"method": "r²SCAN", "program": "dft", "energy_above_hull_meV_per_atom": 35, "magnetic_order": "antiferromagnetic"}, "notes_on_the_results": {"notes": ["The slab, or the cell that it's set against, may not have kept the crystal's state of spins and orbitals, since the slab has under a quarter of that cell's gap. So its figures are unreliable, and none is given as a value.", "The remaining notes are on the crystal's structure and ground state.", "Without a U, the gap in r²SCAN of a compound with moments on an open d shell can be several times too narrow.", "The ground state leaves out spin–orbit coupling, which is strong on Ru, and can change or remove the moments, and with them the order and any gap."], "on_the_method": {"known_error": "None applies, since it gives no value."}}, "run_times": {"this_property": ["The learned potential PET-OMat, first guess at the structure, which DFT may not use (56 atoms): 16 s on 4 vCPUs (AMD EPYC).", "The learned potential PET-OMat, screening and relaxations of candidate slabs, 6 runs: from 8 s (at most 96 atoms) to 8.7 min (at most 200 atoms, 7 faces) on 16 vCPUs (AMD EPYC), summing to 16 min.", "r²SCAN single point, 22 runs (spin-polarised): from 82 s (112 atoms, 4 k-points, cell with vacuum) to 74 min (168 atoms, 12 k-points, cell with vacuum) on 16 vCPUs (Intel Xeon), summing to 5.3 h.", "r²SCAN single point, 4 runs (168 atoms, spin-polarised, cell with vacuum): from 23 min to 78 min (both of those: 35 k-points) on 32 vCPUs (Intel Xeon), summing to 2.9 h.", "r²SCAN single point, 5 runs (spin-polarised): from 39 s (56 atoms, 80 k-points) to 7.9 min (112 atoms, 16 k-points, cell with vacuum) on 16 vCPUs, summing to 15 min.", "r²SCAN single point (112 atoms, 49 k-points, spin-polarised, cell with vacuum): 7.4 min on 32 vCPUs (AMD EPYC).", "r²SCAN relaxation in a fixed cell, 2 runs (112 atoms, 9 k-points, spin-polarised, cell with vacuum): 5.7 min (7 steps) and 9.5 min (10 steps) on 16 vCPUs (AMD EPYC).", "r²SCAN relaxation in a fixed cell (112 atoms, 9 k-points, spin-polarised, cell with vacuum, 10 steps): 17 s on one H100 GPU.", "r²SCAN relaxation in a fixed cell (112 atoms, 25 k-points, spin-polarised, cell with vacuum, 3 steps): 98 min on 16 vCPUs (AMD EPYC).", "r²SCAN relaxation in a fixed cell (168 atoms, 25 k-points, spin-polarised, cell with vacuum, 10 steps): 31 min on 32 vCPUs (Intel Xeon).", "r²SCAN relaxation in a fixed cell, 9 runs (spin-polarised, cell with vacuum): from 4.8 min (112 atoms, 9 k-points, 7 steps) to 27 min (168 atoms, 25 k-points, 8 steps) on 16 vCPUs, summing to 1.7 h.", "r²SCAN single point with band energies (168 atoms, 49 k-points, bands at 20 k-points, spin-polarised, cell with vacuum): 26 min on 32 vCPUs (Intel Xeon).", "r²SCAN single point with band energies, 6 runs (spin-polarised): from 22 s (56 atoms, 36 k-points, bands at 1 k-point) to 22 min (168 atoms, 12 k-points, bands at 17 k-points, cell with vacuum) on 16 vCPUs, summing to 74 min.", "HSE06 single point with band energies (56 atoms, 8 k-points, bands at 4 k-points, spin-polarised): 1.9 min on 32 vCPUs (Intel Xeon).", "HSE06 single point, 2 runs (112 atoms, 9 k-points, spin-polarised, cell with vacuum): 25 to 41 min each on 32 vCPUs (Intel Xeon).", "HSE06 single point, 4 runs (112 atoms, 4 k-points, spin-polarised, cell with vacuum): 10 to 27 min each on 16 vCPUs (Intel Xeon), summing to 84 min.", "Together these used 356 vCPU-hours and 17 s of an H100.", "These runs were for 6 cuts of its faces together."]}}